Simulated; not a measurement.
{"material": "amorphous Sc₀.₉Sr₀.₁O₁.₄₅ on Si", "family": "amorphous insulators on silicon, germanium and other cubic channels", "design": {"channel": "Si", "host": "Sc", "guest": "Sr", "share": 0.1, "nitrogen": 0}, "what": "band alignment of amorphous Sc₀.₉Sr₀.₁O₁.₄₅ and Si(001), as the mean of 10 stacks", "method": "A stack is periodic, with two abrupt interfaces on Si(001), and has no native oxide, interlayer or hydrogen. No fixed charge is added. The insulator has just enough extra anions to take the electrons of the faces' cut bonds. The insulator was melted and quenched between the faces by the learned potential PET-MAD, with every mass set to 25 u, under restraints that keep the channel whole, its back bonds free of anions, the anions apart and the film unpolarised. Then r²SCAN relaxed it for up to about eight steps at one k-point, with the channel's inner planes held, and lined up the two sides by the potentials at their atoms. The insulator's edges are medians over 4 cells of the glass alone, which PET-MAD quenched and r²SCAN relaxed. They are from PBE0 with 1/ε∞ of exact exchange, in one snapshot of PET-MAD's zero-point and 300 K vibrations. The channel's edges are HSE06's at r²SCAN's lattice, with the valence edge raised as spin–orbit coupling raises r²SCAN's. The code is our DFT code, but for the channel's lattice and spin–orbit shift and the glass's ε∞, which are VASP's. VASP is version 6.6.1, in our patched build r9 for the channel, and our patched build r10 for the permittivity. Stacks and cells of the glass are tested by their structures, with limits of our own, and those that fail are left out of the means. A stack fails if no chain of bonds leads through its insulator, if it holds a molecule of N₂, or if it partly crystallised. A cell of the glass fails for either of the last two reasons, and also counts as partly crystallised if neighbouring cations' bond-order vectors q₆ overlap by over 0.5 on average. One with a bond between two anions is also run in r²SCAN on 2×2×2 k-points, and fails unless it has a gap of at least 0.5 eV there. Any that fail several tests are counted under only one. The method's own check against measurements was made without these tests. PET-MAD gives forces in two ways, as the gradient of its energy and by a quicker direct prediction, which needn't agree with it. The glass alone was quenched with the gradient. The stacks, and the glasses in the method's own check against measurements, were quenched with the direct forces. On average, the middles of the stacks' films are 89% as dense as the glass. The optical permittivity is from r²SCAN in VASP.", "check_against_measurements": {"summary": "This method failed its check, against internal photoemission from one group on 12 channels and photoemission from seven groups on silicon. Between channels, a change in the insulator's conduction edge over the channel's valence edge was 0.68 eV off (root mean square), where 0.5 was allowed and predicting no change gives 0.70. A change of insulator was 0.69 eV off for electrons, against 0.64, and 0.87 for holes, against 0.92. Without silica, both were about twice as far off as predicting no change. Against internal photoemission, the conduction edges of insulators other than silica lay 0.5 eV too low on silicon, on average, and 0.5 eV too high on germanium. Barriers for holes were 0.7 eV too high on average, and Al₂O₃'s and HfO₂'s on silicon 0.9 to 2.3 eV too high. Nine of the alloy channels weren't compared, SiGe among them. The channel's gap, which the barrier for electrons subtracts, is unchecked, as are the density, the permittivity and the bonds.", "properties": {}}, "caveats": ["The potential feels no long-range field, and it sets where the ions near the interface end up, and so the interface's dipole. Melting eight pairs again in r²SCAN moved their mean barriers by up to 0.7 eV, and the standard errors leave that out.", "A stack has a gap if r²SCAN gives it over 0.3 eV at its one k-point. The others are averaged in, and the mean is unsound if they are the majority.", "By our own rule, a cell is partly crystallised if its cations' strongest Bragg peak is over half a perfect crystal's. Glassy ones have 0.15 to 0.4 of it, and some lie between.", "The hybrid's gaps of these glasses can miss those of real films by about 2 eV either way. Silica's is 9.9 eV against a measured 8.9 (Afanas'ev and Stesmans, 2000)."], "against_photoemission": "This very pair wasn't compared. In the check's Sc₂O₃ on Si, the insulator's conduction edge over the channel's valence edge is 0.33 eV below one group's measured value, and the barrier for holes is 0.51 eV above what follows from that group's gap of the insulator. This design may miss by another amount.", "percent_of_stacks_with_a_gap": 100.0, "channel_gap_ev": 1.117, "values": {"electron_barrier_ev": 1.798, "hole_barrier_ev": 3.035, "insulator_gap_ev": 5.95, "density_g_cm3": 3.745, "optical_permittivity": 4.057}, "standard_errors_of_sampling": {"electron_barrier_ev": 0.096, "hole_barrier_ev": 0.098, "insulator_gap_ev": 0.029, "density_g_cm3": 0.043, "optical_permittivity": 0.046}, "standard_deviation_between_stacks_ev": 0.235, "with_the_glass_edges_from": {"r2scan": {"electron_barrier_ev": 0.995, "hole_barrier_ev": 2.164}, "hse06": {"electron_barrier_ev": 1.531, "hole_barrier_ev": 2.84}, "dielectric_dependent_pbe0_at_rest": {"electron_barrier_ev": 1.871, "hole_barrier_ev": 3.2}}, "tests_of_the_structures": {"stacks": {"calculated": 10, "passed": 10}, "cells_of_the_glass": {"calculated": 6, "passed": 4, "partly_crystallised": 2}}, "definitions": "The barrier for holes is the channel's valence edge less the insulator's, and that for electrons is the insulator's conduction edge less the channel's. By our own rule, the glass's valence edge passes over one filled level for every 20 anions, which in oxides usually puts it 0.2 to 0.7 eV under the highest, and with nitrogen can put it further. Its conduction edge passes over up to as many empty levels that are spread over fewer than ten atoms.", "run_times": ["r²SCAN and HSE06 on the channel's crystal in our DFT code (8 atoms): 26 s on 16 vCPUs (Intel Xeon).", "melt and quench of the insulator on the channel with PET-MAD, 10 runs (224 atoms): 611 to 2,261 s each on 16 vCPUs (AMD EPYC, Intel Xeon).", "r²SCAN relaxation of the stack in our DFT code, 10 runs (224 atoms): 129 to 383 s each on 16 vCPUs (AMD EPYC, Intel Xeon).", "melt, quench and vibrations of the glass with PET-MAD, on its energy's gradient, 6 runs (103 atoms): 3,755 to 3,875 s each on 4 vCPUs (AMD EPYC).", "r²SCAN relaxation of the glass in our DFT code, 6 runs (103 atoms): 94 to 370 s each on 16 vCPUs (AMD EPYC, Intel Xeon).", "levels of the glass in our DFT code, once with HSE06 and twice with dielectric-dependent PBE0, 6 runs (103 atoms): 201 to 324 s each on 16 vCPUs (AMD EPYC)."]}